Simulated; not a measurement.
{"formula": "Ag2PbSeS", "space_group": "I4cm", "property": "band gap", "method": {"name": "HSE06, without phonons or spin–orbit coupling, but for the values that name the coupling", "program": "dft", "known_error": "In our tests on 56 compounds of Tl, Pb or Bi, HSE06 without spin–orbit coupling missed the measured gap by 0.5 eV on average, and was usually too wide."}, "notes": ["The change that spin–orbit coupling makes to the gap is from HSE06 made self-consistent with it.", "The gap with the coupling is the one to compare with measurement.", "In our tests on 16 gaps under 4 eV, HSE06 with the coupling was 0.2 eV narrower than measured on average, and it can be 1 eV narrower in an ionic crystal.", "Coordinates of k are in the reciprocal axes of the conventional cell.", "The remaining notes are on the crystal's structure and ground state.", "The ground state's two gaps alone don't show whether spin–orbit coupling has inverted the bands."], "caution": "Some of these results are doubtful; see the notes after them.", "values": {"band_gap_eV": 0.99, "gap_type": "direct", "valence_top_at": "zone-boundary point k = (0.5, 0.5, 0)", "conduction_bottom_at": "zone-boundary point k = (0.5, 0.5, 0)", "least_direct_gap_eV": 0.99, "band_gap_with_spin_orbit_eV": 0.46, "least_direct_gap_with_spin_orbit_eV": 0.46}, "structure": {"cell": {"a": 6.151, "c": 12.676}, "sites": [["Ag", "8c", 0.1657, 0.6657, 0], ["Pb", "4a", 0, 0, 0.2048], ["Se", "4b", 0.5, 0, 0.1814], ["S", "4a", 0, 0, 0.4173]], "relaxed_in": "r²SCAN+rVV10", "starting_structure": "a calculated one from the Alexandria database"}, "ground_state": {"method": "r²SCAN+rVV10", "program": "dft", "energy_above_hull_meV_per_atom": 54, "band_gap_eV": 0.77, "band_gap_with_spin_orbit_eV": 0.28, "magnetic_order": "none"}, "notes_on_the_results": {"notes": ["In so narrow a gap the coupling may have inverted the bands, which this calculation doesn't check."]}, "run_times": {"this_property": ["HSE06 single point with band energies (10 atoms, 75 k-points, bands at 4 k-points): 31 s on 16 vCPUs (Intel Xeon).", "HSE06 single point (10 atoms, 75 k-points): 26 s on 16 vCPUs (Intel Xeon).", "HSE06+SOC single point with band energies, 4 runs (10 atoms, 75 k-points): from 5.2 min (bands at 15 k-points) to 6.2 min (bands at 14 k-points) on 32 vCPUs (Intel Xeon), summing to 23 min.", "Together these used 13 vCPU-hours."]}}